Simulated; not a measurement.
{"formula": "Cr3GaC", "space_group": "Cmcm", "property": "relaxed structure and formation energy", "method": {"name": "r²SCAN", "program": "dft", "known_error": "On magnetic metals in our tests, it missed measured formation enthalpies by 0.08 eV per atom and volumes by 2% on average. Its competing phases and elements may have used any of our builds. Put on one zero, their energies agreed within 0.13 meV per atom in nine of ten, but about one magnetic run in fifty ended in another state."}, "notes": ["A learned potential took the relaxation's first steps, and DFT finished it. No distortion of lower symmetry was looked for, except any that an order of spins or orbitals brings, so the crystal may be unstable against one.", "The hull is built from a list of measured and predicted phases of these elements, in the same method. Most of those were relaxed by a learned potential and then loosely by DFT, which in a few left the potential's cell as it was.", "In our tests the cohesive energies of 22 transition metals missed by 0.4 eV per atom on average, and a compound carries its elements' errors in proportion.", "The states at the Fermi level are averaged over about 0.1 eV.", "A label such as Cr1 counts that element's sites, in the structure's order.", "r²SCAN puts the magnetic metals Cr, Fe and Co too low in energy beside many of their compounds, so one that has been made can seem unstable, most of all where that element is among its competing phases. In our tests, the formation energies of CoSb, Co₂P, Zr₂Co, HfCo₂, FeGe, FeSi and Cr₃Si lay about 0.1 to 0.2 eV per atom above measured ones, but those of Pt's alloys with Cr or Fe (CrPt₃, FePt, FePt₃ and Fe₃Pt) lay about as far below.", "r²SCAN can give a metal moments that are too large, or that the real one lacks, and can choose the wrong order."], "values": {"formation_energy_eV_per_atom": -0.033, "energy_above_hull_meV_per_atom": 50, "cohesive_energy_eV_per_atom": 4.22, "band_gap_eV": 0.0, "states_at_fermi_level_per_eV_per_atom": 0.57, "unenhanced_sommerfeld_coefficient_mJ_per_K2_per_mol_of_atoms": 1.34, "density_g_per_cm3": 6.66, "volume_Å3_per_atom": 11.85, "magnetic_order": "antiferromagnetic", "kind_of_order_is_decided_in_this_method": true, "net_moment_μB_per_formula_unit": 0.0, "dimensions_of_bonding": 3, "is_polar": false, "nearest_neighbours_Å": {"Cr–C": 1.96, "Cr–Ga": 2.57}, "neighbours": {"Cr1": "2 C at 2.06 Å (168° apart), 3 Ga (2 at 2.68 and 1 at 2.81 Å) and 10 Cr (4 at 2.76, 2 at 2.85 and 4 at 2.92 Å)", "Cr2": "2 C at 1.96 Å (93° apart), 3 Ga (1 at 2.57 and 2 at 2.62 Å) and 9 Cr at 2.70 to 2.92 Å", "Ga": "9 Cr at 2.57 to 2.81 Å and 2 Ga at 2.85 Å", "C": "6 Cr (4 at 1.96 and 2 at 2.06 Å) [CCr₆ octahedron, angles 87 to 93°]"}, "lowest_mixture_of_other_formulas": [{"formula": "Cr2GaC", "space_group": "P6_3/mmc", "share_of_atoms": 0.8, "formation_energy_eV_per_atom": -0.105, "structure_is_from": "the Materials Project"}, {"formula": "Cr", "share_of_atoms": 0.2}], "energy_above_that_mixture_meV_per_atom": 50}, "structure": {"cell": {"a": 2.848, "b": 10.175, "c": 8.175}, "sites": [["Cr", "4c", 0, 0.0213, 0.25], ["Cr", "8f", 0, 0.3698, 0.0305], ["Ga", "4c", 0, 0.7448, 0.25], ["C", "4a", 0, 0, 0]], "relaxed_in": "r²SCAN", "before_relaxation": {"source": "a calculated one from the Alexandria database", "space_group": "Cmcm", "cell": {"a": 2.856, "b": 10.142, "c": 7.898}, "sites": [["Cr", "4c", 0, 0.0204, 0.25], ["Cr", "8f", 0, 0.373, 0.0399], ["Ga", "4c", 0, 0.7389, 0.25], ["C", "4a", 0, 0, 0]]}}, "notes_on_the_results": {"notes": ["The formation energy is relative to antiferromagnetic bcc Cr, α-Ga and graphite.", "Another structure of this formula, one built by analogy with a form of Mn₃GaC, in space group Pm-3m, lies 31 meV per atom above the crystal."]}, "run_times": {"relaxation_and_ground_state": ["The learned potential PET-OMat, first guess at the structure, which DFT may not use (10 atoms): 9 s on 4 vCPUs (AMD EPYC).", "r²SCAN single point, 9 runs (10 atoms): from 12 s (432 k-points, light settings) to 41 s (432 k-points, spin-polarised, light settings) on 4 vCPUs (AMD EPYC), summing to 3.7 min.", "r²SCAN single point, 24 runs (spin-polarised): from 9 s (20 atoms, 216 k-points, light settings) to 23 s (20 atoms, 270 k-points, light settings) on 16 vCPUs (AMD EPYC), summing to 6.1 min.", "r²SCAN relaxation, with its SCF unconverged (10 atoms, 432 k-points, spin-polarised, 1 step): 2.8 min on 16 vCPUs (AMD EPYC).", "r²SCAN relaxation (10 atoms, 432 k-points, spin-polarised, 11 steps): 10 min on 16 vCPUs (AMD EPYC).", "r²SCAN relaxation, 5 runs (spin-polarised): from 23 s (20 atoms, 168 k-points, 7 steps) to 45 s (10 atoms, 432 k-points, 8 steps) on 16 vCPUs (AMD EPYC), summing to 2.9 min.", "r²SCAN single point with band energies (20 atoms, 360 k-points, bands at 198 k-points, spin-polarised): 49 s on 16 vCPUs (AMD EPYC).", "Together these used 6.4 vCPU-hours."]}}